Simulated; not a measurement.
{"formula": "FeNi2Cu", "space_group": "Pmmm", "property": "magnetocrystalline anisotropy and orbital moments", "method": {"name": "r²SCAN with spin–orbit coupling, in the projected form, by second variation, summed by tetrahedra", "program": "dft", "known_error": "On 20 ferromagnetic metals in our tests, given their measured structures and orders, it had the measured easy direction for 16 and the anisotropy constant within a factor of two for 10, but another order can reverse its sign. r²SCAN has no unique form for spins that can tilt. On 60 random magnets with small cells, in the DFT code but with smearing, older PAW data and coarser k-meshes, the spin–orbit part in its multicollinear form, which we trust less, differed from the projected form's by a median of 21%, and had the other sign for 6. In the projected form, second variation came within 10% of self-consistent runs for 56 of the 58 of those that had both."}, "notes": ["The anisotropy field is 2K/M, the magnetic hardness is √(K/μ₀M²), and the bound on the energy product is for a coercivity as large as that field.", "The anisotropy is for 0 K, and includes the dipolar energy. We haven't tested the orbital moments against measurements.", "The remaining notes are on the crystal's structure and ground state.", "r²SCAN puts the magnetic metals Cr, Fe and Co too low in energy beside many of their compounds, so one that has been made can seem unstable, most of all where that element is among its competing phases.", "r²SCAN can give a metal moments that are too large, or that the real one lacks, and can choose the wrong order."], "values": {"anisotropy_constant_MJ_per_m3": 0.66, "anisotropy_energy_meV_per_magnetic_atom": 0.061, "easy_axis": "c", "hard_axis": "b", "direction_is_clear_of_the_k_point_error": true, "anisotropy_field_T": 1.5, "magnetic_hardness_parameter": 0.82, "bound_on_the_energy_product_kJ_per_m3": 248, "spin_magnetisation_T": 1.12, "orbital_moments_μB": {"spins along c": {"Fe": 0.057, "Ni": 0.042, "Cu": 0.002}, "spins along a": {"Fe": 0.046, "Ni": 0.04, "Cu": 0.003}}}, "structure": {"cell": {"a": 2.549, "b": 3.383, "c": 5.138}, "sites": [["Fe", "1a", 0, 0, 0], ["Ni", "2t", 0.5, 0.5, 0.2499], ["Cu", "1c", 0, 0, 0.5]], "relaxed_in": "r²SCAN", "starting_structure": "a calculated one from the Alexandria database"}, "ground_state": {"method": "r²SCAN", "program": "dft", "energy_above_hull_meV_per_atom": 51, "magnetic_order": "ferromagnetic"}, "notes_on_the_results": {"notes": ["Spin–orbit coupling is added to the collinear state by second variation. In r²SCAN the spin moments within atomic spheres are Fe 3.09, Ni 0.68 μB. The magnetic atoms are taken to be those of Fe and Ni.", "The easiest direction is c. Spins along a cost 0.061 meV per magnetic atom more, and along b, the hardest, 0.079. The barrier between the first two is K = 0.66 MJ/m³, to within about 0.03 from the k-points and how they are summed.", "In meV per magnetic atom, the energy along a less that along c is made of +0.090 from spin–orbit coupling in second variation with smearing, +0.001 from removing the smearing and −0.029 from the dipolar fields between the atoms (without a sample's shape). Half the change in each element's spin–orbit energy is Fe +0.060, Ni +0.023, Cu +0.006. That splits what two elements cause together equally between them, and would add up to the first part if second order were exact.", "Orbital moments are means over a site's atoms, projected on orthogonalised (Löwdin) atomic orbitals, in second variation, and positive where parallel to the atom's spin.", "The dipolar part is summed over the spin density of the run without spin–orbit coupling. It leaves out each atom's field on itself, taking an atom to be all the points that lie nearest to it.", "In its projected form, r²SCAN sees the spin density only along the direction that is being tested, so a tilt of the spins away from that direction has no exchange field.", "The finest k-mesh has 6,912 points. The directions' energies are summed on it by tetrahedra, which have no smearing but converge more slowly with the k-mesh. The density, the spin and orbital moments and the elements' shares have a Gaussian smearing of 0.1 eV. The PAW data and the cutoff, of 561 eV, are the defaults of the DFT code."]}, "run_times": {"this_property": ["r²SCAN single point (4 atoms, 864 k-points, spin-polarised): 12 s on 4 vCPUs (Intel Xeon).", "NumPy and SciPy, dipolar sum over the spin density: 1 s on 4 vCPUs (Intel Xeon).", "r²SCAN single point with force-theorem magnetic anisotropy, continued from the converged state (4 atoms, 864 k-points, 6,912-point k-mesh for the non-self-consistent bands, spin-polarised): 84 s on 4 vCPUs (Intel Xeon).", "Together these used 6.5 vCPU-minutes."]}}